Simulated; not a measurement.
{"formula": "AlCrMoO6", "space_group": "P4_2nm", "property": "magnetocrystalline anisotropy and orbital moments", "method": {"name": "r²SCAN with spin–orbit coupling, in the projected form, by second variation, without the spins' canting", "program": "dft", "known_error": "On insulators with first-row d³ or high-spin d⁵ ions in our tests, it missed the measured anisotropy by up to 0.35 meV per magnetic atom. On eight of those in the DFT code, second variation missed by up to 0.13 meV, which was half of that crystal's measured value, and gave the wrong sign for one with a tiny anisotropy. r²SCAN has no unique form for spins that can tilt. On 60 random magnets with small cells, in the DFT code but with older PAW data and coarser k-meshes, the spin–orbit part in its multicollinear form, which we trust less, differed from the projected form's by a median of 21%, and had the other sign for 6."}, "notes": ["These values belong to the calculated collinear order, which may well not be the real one, and another order would have others.", "The anisotropy is for 0 K, and includes the dipolar energy. We haven't tested the orbital moments against measurements.", "The remaining notes are on the crystal's structure and ground state.", "In our tests on oxides, the gap in r²SCAN with a U missed measured ones by 0.5 eV on average, and was about as often too wide as too narrow.", "r²SCAN+U can choose the wrong magnetic order, or give one to a crystal that really has none."], "caution": "Some of these results are doubtful; see the notes after them.", "structure": {"cell": {"a": 4.533, "c": 8.722}, "sites": [["Al", "2a", 0, 0, 0], ["Cr", "2a", 0, 0, 0.3298], ["Mo", "2a", 0, 0, 0.663], ["O", "4c", 0.191, 0.191, 0.8325], ["O", "4c", 0.1969, 0.1969, 0.1598], ["O", "4c", 0.2025, 0.2025, 0.5061]], "relaxed_in": "r²SCAN+U (U = 1 eV on Cr and 2.7 eV on Mo)", "starting_structure": "a calculated one from the Alexandria database"}, "values": {"anisotropy_constant_MJ_per_m3": -0.071, "anisotropy_energy_meV_per_magnetic_atom": -0.04, "easy_plane_at_right_angles_to": "c", "direction_is_clear_of_the_known_error": false, "orbital_moments_μB": {"spins along c": {"Cr": -0.025, "Mo": -0.002}, "spins along a": {"Cr": -0.025, "Mo": -0.003}}}, "ground_state": {"method": "r²SCAN+U", "program": "dft", "energy_above_hull_meV_per_atom": 33, "magnetic_order": "antiferromagnetic"}, "notes_on_the_results": {"notes": ["In the calculated order, spins are parallel out to 4.53 Å, and opposed in all of the Cr–Cr pairs at 5.41 Å and in none at 6.41 Å. The real crystal's pattern can be another.", "Spin–orbit coupling is added to the collinear state by second variation. In r²SCAN the spin moments within atomic spheres are Cr ±2.32, Mo ±0.04 μB. This calculation leaves out the U, so its moments and gap differ from the ground state's. Without spin–orbit coupling, and on a rough k-mesh, the gap is about 0.9 eV.", "The spins come out lying in the plane at right angles to c. Along c they cost 0.0398 meV per magnetic atom more, so K = −0.071 MJ/m³, to within about 0.001 from the k-points and their smearing. K is less than semilocal functionals usually miss by in an insulator, so which direction is easier isn't settled.", "In meV per magnetic atom, the energy along a less that along c is made of −0.0103 from spin–orbit coupling in second variation and −0.0295 from the dipolar fields between the atoms (without a sample's shape). Half the change in each element's spin–orbit energy is Al +0.0001, Cr −0.0318, Mo +0.0220, O −0.0002. That splits what two elements cause together equally between them, and would add up to the first part if second order were exact.", "Orbital moments are means over a site's atoms, projected on orthogonalised (Löwdin) atomic orbitals, in second variation, and positive where parallel to the atom's spin.", "The elements' parts nearly cancel, so second variation may be far off a self-consistent result.", "The dipolar part is summed over the spin density of the run without spin–orbit coupling. It leaves out each atom's field on itself, taking an atom to be all the points that lie nearest to it. With touching spheres as the atoms, it would be −0.0344 meV per magnetic atom, in place of −0.0295.", "In its projected form, r²SCAN sees the spin density only along the direction that is being tested, so a tilt of the spins away from that direction has no exchange field. Symmetry lets the spins cant when they lie along some of these directions. The projected form leaves out the energy of that canting, which can exceed the whole anisotropy, and reverse its sign. Second variation in the multicollinear form, which includes canting but can also give an ion a false anisotropy, above all one of spin ½, would make the whole energy along a less that along c −0.042 meV per magnetic atom, in place of −0.040.", "The finest k-mesh has 864 points, with a smearing of 0.05 eV. The directions are compared by their free energies at that smearing. The PAW data and the cutoff, of 594 eV, are the defaults of the DFT code."]}, "run_times": {"this_property": ["r²SCAN single point, 2 runs (18 atoms, spin-polarised): 24 s (75 k-points) and 26 s (108 k-points) on 4 vCPUs (Intel Xeon).", "NumPy and SciPy, dipolar sum over the spin density: 10 s on 4 vCPUs (Intel Xeon).", "r²SCAN single point with force-theorem magnetic anisotropy, continued from the converged state, 2 runs (18 atoms, 108 k-points, 864-point k-mesh for the non-self-consistent bands, spin-polarised): 4.6 to 5.5 min each on 4 vCPUs (Intel Xeon).", "Together these used 44 vCPU-minutes."]}}